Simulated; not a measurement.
{"formula": "Tl3UF8", "space_group": "I4/mmm", "property": "band gap", "method": {"name": "HSE06, without phonons or spin–orbit coupling", "program": "dft", "known_error": "We have no test on such magnets, and in our tests on four magnetic dioxides of actinides HSE06 missed the measured gap by 0.3 eV on average."}, "notes": ["The least direct gap is taken within one spin.", "Spin–orbit coupling, which is left out, may narrow this gap.", "In our tests on 202 insulators with thallium, it took 0.15 eV off the gap in the median, and up to 1.0.", "Coordinates of k are in the reciprocal axes of the conventional cell.", "The remaining notes are on the crystal's structure and ground state.", "The ground state's moments on uranium are the spins alone, without the orbital moments that spin–orbit coupling brings. The real moments on uranium, and their order, may be quite different, or they may vanish.", "r²SCAN+U can choose the wrong magnetic order, or give one to a crystal that really has none."], "caution": "The crystal's structure or ground state is in some doubt; see the notes after the results.", "values": {"band_gap_eV": 2.93, "gap_type": "indirect", "valence_top_at": "zone-boundary point k = (0.5, 0, 0.5)", "conduction_bottom_at": "zone-boundary point k = (0, 0, 1)", "least_direct_gap_eV": 2.98, "least_direct_gap_at": "zone-boundary point k = (0.5, 0, 0.5)", "band_gap_with_spin_orbit_eV": null, "sizes_of_the_largest_moments_within_atomic_spheres_μB": {"U": 0.88}}, "structure": {"cell": {"a": 6.148, "c": 12.18}, "sites": [["Tl", "2a", 0, 0, 0], ["Tl", "4d", 0, 0.5, 0.25], ["U", "2b", 0, 0, 0.5], ["F", "16m", 0.2069, 0.2069, 0.3953]], "relaxed_in": "r²SCAN+U (U = 1 eV on uranium)", "starting_structure": "a calculated one, made by putting other elements into a structure from the Materials Project or the Crystallography Open Database and relaxing it with the learned potential PET-OMat"}, "ground_state": {"method": "r²SCAN+U", "program": "dft", "energy_above_hull_meV_per_atom": 4, "band_gap_eV": 1.48, "band_gap_with_spin_orbit_eV": 1.21, "magnetic_order": "ferromagnetic", "kind_of_order_is_decided_in_this_method": false}, "notes_on_the_results": {"notes": ["Both edges belong to the majority spin.", "HSE06 with spin–orbit coupling isn't set up here for magnets. The change that the coupling makes in r²SCAN+U would leave a gap of 2.66 eV, but what it does to this partly filled shell there needn't hold in HSE06.", "The remaining notes are on the crystal's structure and ground state.", "The magnetic order is undecided, since the lowest states are too close to rank with confidence.", "The gap depends on the order: in r²SCAN+U and on the same k-points, another state, with opposed spins and no net moment, has a gap that is 0.12 eV wider."]}, "run_times": {"this_property": ["HSE06 single point with band energies, 2 runs (12 atoms, 32 k-points, bands at 3 k-points, spin-polarised): 1.9 to 2.5 min each on 16 vCPUs (Intel Xeon).", "PBEsol+U single point, 2 runs (12 atoms, 16 k-points, spin-polarised): 9 to 10 s each on 4 vCPUs (Intel Xeon).", "PBEsol+U search for the lowest filling of the orbitals (12 atoms, 16 k-points, spin-polarised, light settings): 36 s on 4 vCPUs (Intel Xeon).", "Together these used 73 vCPU-minutes."]}}